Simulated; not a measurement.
{"formula": "VFeRhPt", "space_group": "Pmmm", "property": "magnetic ground state among collinear orders", "method": {"name": "r²SCAN", "program": "dft", "known_error": "On metals of V to Ni other than oxides and halides in our tests, it told rightly whether a magnet has a net moment or is an antiferromagnet in 82 of 96, made strong magnets' net moments 14% too large on average, and gave moments to 13 of 22 that have no magnetic order. Its competing phases and elements may have used any of our builds. Put on one zero, their energies agreed within 0.13 meV per atom in nine of ten, but about one magnetic run in fifty ended in another state."}, "notes": ["The moments are spins alone, and a site's is that within a sphere whose radius is about 0.4 of its atom's shortest bond.", "The values with spin–orbit coupling rest on a further run, with no atom moved and the spins started along c. All the others leave it out.", "Moments that are too large can reverse the polarisation's sign, as they do in iron.", "In our tests r²SCAN made most magnetic metals' net moments too large, a few by over half. A weak moment can be several times too large, and even a large one may not be real."], "caution": "Some of these results are doubtful; see the notes after them.", "structure": {"cell": {"a": 3.689, "b": 3.816, "c": 3.885}, "sites": [["V", "1a", 0, 0, 0], ["Fe", "1g", 0, 0.5, 0.5], ["Rh", "1f", 0.5, 0.5, 0], ["Pt", "1d", 0.5, 0, 0.5]], "relaxed_in": "r²SCAN", "starting_structure": "a calculated one from the Alexandria database"}, "values": {"magnetic_order": "ferrimagnetic", "kind_of_order_is_decided_in_this_method": true, "net_moment_μB_per_formula_unit": 1.73, "magnetisation_T": 0.37, "site_moments_μB": {"V": -1.66, "Fe": 3.14, "Rh": 0.42, "Pt": 0.18}, "spin_polarisation_at_fermi_level_percent": -75, "with_spin_orbit": {"sizes_of_spin_moments_μB": {"V": 1.65, "Fe": 3.13, "Rh": 0.41, "Pt": 0.17}, "net_spin_moment_μB_per_formula_unit": 1.71}, "without_it_on_the_same_k_points": {"sizes_of_spin_moments_μB": {"V": 1.66, "Fe": 3.14, "Rh": 0.42, "Pt": 0.17}, "net_spin_moment_μB_per_formula_unit": 1.72}, "list_of_orders": [{"order": "the ground state's order (spins opposed in all of the Fe–V pairs at 2.72 Å, none of the V–V pairs at 3.69 Å and none at 3.88 Å)", "energy_meV_per_magnetic_atom": 0}, {"order": "spins opposed in all of the Fe–V pairs at 2.72 Å, all of the V–V pairs at 3.69 Å and none at 3.88 Å (1.2 μB on V)", "energy_meV_per_magnetic_atom": 116}, {"order": "spins opposed in half of the Fe–V pairs at 2.72 Å, none of the V–V pairs at 3.69 Å and all at 3.88 Å (0.3 μB on V)", "energy_meV_per_magnetic_atom": 206}]}, "ground_state": {"method": "r²SCAN", "program": "dft", "energy_above_hull_meV_per_atom": 0}, "notes_on_the_results": {"notes": ["By their coarse meshes of k-points, the list's energies can be several meV off.", "The polarisation is averaged over about 0.1 eV, and is negative since it favours the minority spin.", "Spins are opposed in all of the Fe–V pairs at 2.72 Å and in none of the Fe–Fe pairs at 3.69 Å.", "This is the lowest state found from 12 collinear starts. The list's distances and energies, per V or Fe atom, are from rougher runs with fewer k-points, on the structure relaxed from parallel spins. Some spins of a parallel start turned over by themselves, so there is no relaxed parallel state to compare with. The list leaves out further states, from +231 up."]}}